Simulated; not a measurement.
{"series": "Fluorite oxides with 1 Sr on cation sites and 1 anion vacancy, in a cell of 32 formula units, as a (111) film at +3% strain", "what_changes": "the host", "about": "These values are gathered from the members' own records, and the series may have further members that aren't given here. A pair of members is compared in the methods that have both. The methods disagree on it if two put it in opposite orders, each by more than any stated margin, and it's otherwise too close to tell if one is within that margin. Signs are counted likewise. A percentage is null where the mean size is within the margin. Agreement between methods doesn't show that they're right.", "quantities": [{"quantity": "the monoclinic (P2₁/c) phase's energy over that of the polar phase in the film's named orientation, in meV per formula unit"}, {"quantity": "the tetragonal (P4₂/nmc) phase's energy over that of the polar phase in the film's named orientation, in meV per formula unit"}, {"quantity": "the best-oriented polar phase's energy over that of the polar phase in the film's named orientation, in meV per formula unit"}, {"quantity": "the polar phase's gap, in eV", "methods_and_checks": ["DFT, from structures that the learned potential PET-MAD proposed. Each semilocal functional has its own relaxations, and any other method is a single point on those of r²SCAN+rVV10. A film is a bulk cell, strained from its own composition's stress-free polar phase. The gap counts a defect's level. The nearest checks against measurements follow. The HSE06 gap, against a film of Hf0.5Zr0.5O2: 6% too high on 1 value (mark 10%). This met our marks."], "members": [{"member": "Hf0.5Zr0.5O2"}, {"member": "HfO2"}, {"member": "ZrO2"}], "agreement": {"margin": 0.03, "all methods": {"on_each_member's_sign": {"agree": 3, "disagree": 0}, "on_each_pair's_order": {"agree": 2, "disagree": 0, "too_close_to_tell": 1}}}}, {"quantity": "the barrier to uniform reversal across the cation planes, in meV per formula unit"}, {"quantity": "the barrier on the lowest free path found, in meV per formula unit"}, {"quantity": "the polarisation that reverses across the cation planes, in μC/cm²", "methods_and_checks": ["DFT, from structures that the learned potential PET-MAD proposed. Each semilocal functional has its own relaxations, and any other method is a single point on those of r²SCAN+rVV10. A film is a bulk cell, strained from its own composition's stress-free polar phase. The nearest checks against measurements follow, for r²SCAN+rVV10. The polarisation by the tetragonal route, against spontaneous ones inferred from Y-doped HfO2 films: 12% off on 3 values (mark 20%). This met our marks. That polarisation, against √3 times the remanent one of (111) HfO2 films with Ce, Y or Zr: 2.1 times as large on 5 values (mark 20%); the changes are 46% off; 2 of 2 go the right way. This missed our marks. A remanent value counts only the part of a film that is polar and switches."], "members": [{"member": "Hf0.5Zr0.5O2", "note": "Its own record lists a doubt. In r²SCAN, the reversed state of the route across the cation planes distorted past our own limits for counting it as that phase, or changed its variant."}, {"member": "HfO2", "note": "Its own record lists a doubt. In r²SCAN, the reversed state of the route across the cation planes distorted past our own limits for counting it as that phase, or changed its variant."}, {"member": "ZrO2", "note": "Its own record lists a doubt. In r²SCAN, the reversed state of the route across the cation planes distorted past our own limits for counting it as that phase, or changed its variant. In PBEsol, the reversed state of the route across the cation planes distorted past our own limits for counting it as that phase, or changed its variant."}], "agreement": {"margin": 0.3, "all methods": {"on_each_member's_sign": {"agree": 3, "disagree": 0}, "on_each_pair's_order": {"agree": 2, "disagree": 0, "too_close_to_tell": 1}}}}]}